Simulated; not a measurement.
{"formula": "Mg4CuAu3", "space_group": "R-3m", "property": "Bader charges", "method": {"name": "r²SCAN, with Bader's analysis of the density", "program": "our DFT code", "known_error": "In our tests on over 100 crystals, our DFT code's and VASP's mean charges of an element differed by 0.01 e in the median, and by about 0.3 e at most, in perchlorates, where our DFT code's match a calculation with all the electrons."}, "notes": ["Sites are numbered by element in the order of the structure's list, and are given only where an element's atoms differ by 0.05 e or more.", "A Bader charge is not an oxidation state: in a salt it's usually smaller, and in an alloy it also counts how the atoms share the space.", "Our own script averages the atoms' charges, and gives any maximum of the density on a bond between two like atoms of a non-metal or metalloid to those atoms.", "Electrons between the atoms, as in an electride, count as an atom's unless the density has a maximum there.", "The values leave out spin–orbit coupling."], "structure": {"cell": {"a": 4.571, "c": 22.484}, "sites": [["Mg", "6c", 0, 0, 0.1244], ["Mg", "6c", 0, 0, 0.3748], ["Cu", "3a", 0, 0, 0], ["Au", "3b", 0, 0, 0.5], ["Au", "6c", 0, 0, 0.2537]], "relaxed_in": "r²SCAN", "starting_structure": "a calculated one from the Alexandria database"}, "values": {"mean_charges_e": {"Mg": 1.61, "Cu": -0.86, "Au": -1.85}, "charges_of_unlike_sites_e": {"Au1": -1.69, "Au2": -1.93}, "mean_basin_volumes_Å3": {"Mg": 5.7, "Cu": 21.1, "Au": 30.6}}, "ground_state": {"method": "r²SCAN", "program": "our DFT code", "energy_above_hull_meV_per_atom": 22, "magnetic_order": "none"}, "run_times": {"this_property": ["Our DFT code, r²SCAN single point with Bader charges (8 atoms, 864 k-points): 25 s on 4 vCPUs (AMD EPYC)."]}}